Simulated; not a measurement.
{"material": "amorphous SiZrO₄ on GaSb", "family": "amorphous insulators on silicon, germanium and other cubic channels", "design": {"channel": "GaSb", "host": "Si", "guest": "Zr", "share": 0.5, "nitrogen": 0}, "what": "one cell of amorphous SiZrO₄", "formula": "Zr18O72Si18", "method": "Quenched from the melt with the learned potential PET-MAD, which also gave the vibrations, and relaxed with its cell in r²SCAN (our DFT code). The gap with vibrations is from one snapshot, so its difference from the gap at rest is noisy. A gap is at Γ. It passes over one filled level for every 20 anions, and up to as many empty ones that are spread over fewer than ten atoms. The optical permittivity is from r²SCAN in VASP.", "check_against_measurements": {"summary": "This method failed its check, against internal photoemission from one group on 12 channels and photoemission from seven groups on silicon. Between channels, a change in the insulator's conduction edge over the channel's valence edge was 0.68 eV off (root mean square), where 0.5 was allowed and predicting no change gives 0.70. A change of insulator was 0.69 eV off for electrons, against 0.64, and 0.87 for holes, against 0.92. Without silica, both were about twice as far off as predicting no change. Against internal photoemission, the conduction edges of insulators other than silica lay 0.5 eV too low on silicon, on average, and 0.5 eV too high on germanium. Barriers for holes were 0.7 eV too high on average, and Al₂O₃'s and HfO₂'s on silicon 0.9 to 2.3 eV too high. Nine of the alloy channels weren't compared, SiGe among them. The channel's gap, which the barrier for electrons subtracts, is unchecked, as are the density, the permittivity and the bonds.", "properties": {}}, "caveats": ["By our own rule, a cell is partly crystallised if its cations' strongest Bragg peak is over half a perfect crystal's. Glassy ones have 0.15 to 0.4 of it, and some lie between.", "The hybrid's gaps of these glasses can miss those of real films by about 2 eV either way. Silica's is 9.9 eV against a measured 8.9 (Afanas'ev and Stesmans, 2000)."], "quench_ps": 13.8, "partly_crystallised": false, "density_g_cm3": 3.383, "optical_permittivity_zz": 2.992, "gap_ev": {"r2scan": 4.615, "hse06": 5.742, "dielectric_dependent_pbe0": 7.359, "dielectric_dependent_pbe0_with_vibrations": 7.357}, "cations": {"Si": {"anions_around": 4.0, "median_bond_angstrom": 1.627}, "Zr": {"anions_around": 5.944, "median_bond_angstrom": 2.106}}, "largest_force_left_ev_angstrom": 0.033, "structure_from_learned_potential": {"lattice_angstrom": [[11.753, 0.0, 0.0], [0.0, 11.753, 0.0], [0.0, 0.0, 11.753]], "sites_fractional": [["Si", 0.3021, 0.5363, 0.2577], ["O", 0.523, 0.4355, 0.1415], ["O", 0.4523, 0.2717, 0.3076], ["Si", 0.1782, 0.2572, 0.769], ["O", 0.2987, 0.3829, 0.9873], ["O", 0.0497, 0.0308, 0.3545], ["O", 0.3677, 0.8623, 0.1682], ["Zr", 0.6445, 0.1276, 0.5831], ["O", 0.4531, 0.2431, 0.9744], ["O", 0.7186, 0.0108, 0.9486], ["O", 0.0038, 0.8192, 0.2677], ["O", 0.967, 0.8137, 0.6235], ["O", 0.7447, 0.1454, 0.4497], ["O", 0.4006, 0.6116, 0.1939], ["Zr", 0.1739, 0.1046, 0.241], ["Si", 0.0597, 0.7356, 0.6958], ["Zr", 0.8339, 0.9279, 0.6502], ["O", 0.654, 0.9365, 0.5618], ["Si", 0.0986, 0.5873, 0.5244], ["Zr", 0.3564, 0.188, 0.4402], ["O", 0.8432, 0.3062, 0.757], ["Si", 0.7156, 0.8843, 0.8972], ["Zr", 0.5812, 0.1209, 0.0004], ["O", 0.2302, 0.557, 0.5458], ["O", 0.1261, 0.3354, 0.6684], ["O", 0.5952, 0.8633, 0.8383], ["O", 0.5945, 0.6434, 0.0835], ["Zr", 0.8099, 0.1673, 0.8483], ["O", 0.0289, 0.7244, 0.8281], ["O", 0.0139, 0.6465, 0.1011], ["O", 0.9222, 0.4987, 0.2232], ["O", 0.917, 0.0079, 0.1658], ["Si", 0.3847, 0.3324, 0.892], ["Si", 0.4438, 0.885, 0.0565], ["O", 0.4456, 0.4958, 0.5888], ["Zr", 0.6288, 0.2201, 0.3197], ["O", 0.4931, 0.6792, 0.7755], ["O", 0.2333, 0.8683, 0.425], ["O", 0.6586, 0.2153, 0.8831], ["Zr", 0.9117, 0.1259, 0.3987], ["Si", 0.9454, 0.523, 0.0864], ["O", 0.6548, 0.7525, 0.4397], ["Si", 0.5312, 0.5655, 0.1796], ["Zr", 0.2997, 0.9015, 0.5992], ["Zr", 0.0537, 0.8812, 0.4525], ["Zr", 0.0217, 0.6428, 0.2787], ["O", 0.4692, 0.4265, 0.8435], ["Si", 0.3377, 0.4784, 0.5082], ["O", 0.6595, 0.2855, 0.6345], ["O", 0.9561, 0.2946, 0.3938], ["Zr", 0.4116, 0.3067, 0.1443], ["Zr", 0.8484, 0.434, 0.3921], ["Si", 0.0598, 0.0774, 0.6496], ["O", 0.9836, 0.8525, 0.036], ["Zr", 0.5321, 0.5249, 0.7289], ["O", 0.5303, 0.1625, 0.4634], ["O", 0.3968, 0.8824, 0.7372], ["O", 0.8266, 0.4167, 0.5565], ["O", 0.1843, 0.7815, 0.6621], ["O", 0.0384, 0.1975, 0.1566], ["O", 0.4501, 0.0128, 0.0079], ["O", 0.295, 0.3454, 0.5092], ["O", 0.0434, 0.4839, 0.4485], ["O", 0.0409, 0.6068, 0.6459], ["O", 0.4146, 0.7999, 0.9514], ["O", 0.1182, 0.2632, 0.8928], ["O", 0.5761, 0.8658, 0.102], ["O", 0.8946, 0.9685, 0.4913], ["O", 0.8236, 0.6152, 0.3779], ["O", 0.2768, 0.414, 0.1999], ["Zr", 0.149, 0.3134, 0.0481], ["O", 0.8191, 0.8453, 0.8137], ["O", 0.952, 0.0372, 0.7253], ["O", 0.5494, 0.9335, 0.3498], ["O", 0.2626, 0.203, 0.1306], ["O", 0.3424, 0.0626, 0.5526], ["O", 0.0129, 0.1686, 0.5539], ["O", 0.4445, 0.8366, 0.5009], ["O", 0.7355, 0.753, 0.2231], ["O", 0.8233, 0.1774, 0.2442], ["O", 0.1238, 0.977, 0.5804], ["O", 0.7467, 0.7873, 0.9989], ["O", 0.6072, 0.5875, 0.2952], ["O", 0.3146, 0.2773, 0.7866], ["O", 0.364, 0.5165, 0.3798], ["O", 0.7047, 0.3644, 0.343], ["Si", 0.5794, 0.8662, 0.4672], ["Si", 0.6616, 0.7602, 0.107], ["O", 0.8536, 0.5682, 0.9955], ["O", 0.1829, 0.6044, 0.2673], ["O", 0.1844, 0.2135, 0.3859], ["O", 0.3324, 0.0629, 0.3117], ["Si", 0.4692, 0.8055, 0.8234], ["O", 0.0665, 0.6989, 0.4452], ["Si", 0.706, 0.6754, 0.3371], ["Si", 0.7601, 0.3763, 0.6709], ["Zr", 0.9212, 0.7259, 0.9527], ["Si", 0.9077, 0.1442, 0.1373], ["O", 0.1608, 0.1268, 0.7271], ["O", 0.6951, 0.4869, 0.7224], ["O", 0.1394, 0.9623, 0.1565], ["O", 0.5853, 0.1869, 0.1548], ["Si", 0.0134, 0.9089, 0.1565], ["O", 0.742, 0.0641, 0.7151], ["O", 0.8705, 0.1767, 0.0105], ["Zr", 0.3776, 0.9019, 0.3307], ["Zr", 0.102, 0.3152, 0.4995], ["O", 0.0264, 0.4247, 0.043]]}, "structure_after_r2scan": {"lattice_angstrom": [[11.404, 0.028, -0.149], [0.028, 12.053, 0.343], [-0.149, 0.343, 11.796]], "sites_fractional": [["Si", 0.3037, 0.5414, 0.2594], ["O", 0.5268, 0.4458, 0.1453], ["O", 0.4564, 0.2758, 0.3079], ["Si", 0.1712, 0.2541, 0.7684], ["O", 0.2853, 0.3859, 0.9817], ["O", 0.0458, 0.0313, 0.3522], ["O", 0.3654, 0.8661, 0.1675], ["Zr", 0.6366, 0.1242, 0.585], ["O", 0.449, 0.251, 0.9844], ["O", 0.716, 0.0096, 0.9461], ["O", 0.007, 0.8224, 0.2656], ["O", 0.9648, 0.8081, 0.6214], ["O", 0.7516, 0.1521, 0.4637], ["O", 0.4034, 0.6182, 0.1958], ["Zr", 0.1712, 0.1097, 0.2436], ["Si", 0.065, 0.7297, 0.6921], ["Zr", 0.8356, 0.9258, 0.6507], ["O", 0.6619, 0.9313, 0.5594], ["Si", 0.0955, 0.5842, 0.5266], ["Zr", 0.3607, 0.1875, 0.4374], ["O", 0.8335, 0.2909, 0.7456], ["Si", 0.7204, 0.8863, 0.9024], ["Zr", 0.5739, 0.1214, 0.0022], ["O", 0.2303, 0.5463, 0.5464], ["O", 0.1203, 0.3323, 0.6626], ["O", 0.5992, 0.8554, 0.8432], ["O", 0.6045, 0.65, 0.091], ["Zr", 0.7987, 0.1591, 0.8467], ["O", 0.0437, 0.7245, 0.826], ["O", 0.0175, 0.6513, 0.1041], ["O", 0.9127, 0.5094, 0.221], ["O", 0.9134, 0.003, 0.1479], ["Si", 0.3772, 0.3361, 0.8946], ["Si", 0.4413, 0.8851, 0.0549], ["O", 0.4496, 0.4935, 0.5933], ["Zr", 0.6359, 0.2121, 0.3143], ["O", 0.4918, 0.6786, 0.7845], ["O", 0.2335, 0.8767, 0.4239], ["O", 0.6403, 0.2041, 0.8678], ["Zr", 0.9153, 0.1291, 0.4066], ["Si", 0.9445, 0.5336, 0.0866], ["O", 0.6603, 0.748, 0.447], ["Si", 0.5368, 0.5703, 0.1846], ["Zr", 0.3063, 0.9037, 0.5976], ["Zr", 0.0554, 0.8793, 0.4556], ["Zr", 0.0153, 0.6486, 0.2821], ["O", 0.4629, 0.4303, 0.8463], ["Si", 0.341, 0.4731, 0.5091], ["O", 0.6388, 0.2798, 0.625], ["O", 0.9561, 0.2993, 0.3887], ["Zr", 0.4095, 0.3214, 0.147], ["Zr", 0.8436, 0.4335, 0.3854], ["Si", 0.0668, 0.0737, 0.6501], ["O", 0.005, 0.8563, 0.0325], ["Zr", 0.5309, 0.5295, 0.7339], ["O", 0.5351, 0.1365, 0.4453], ["O", 0.3946, 0.8792, 0.7421], ["O", 0.8102, 0.4093, 0.5467], ["O", 0.1888, 0.7761, 0.6465], ["O", 0.0281, 0.1948, 0.1492], ["O", 0.4448, 0.0112, 0.0004], ["O", 0.3005, 0.3421, 0.5075], ["O", 0.0368, 0.4859, 0.4522], ["O", 0.0437, 0.604, 0.649], ["O", 0.413, 0.7989, 0.9568], ["O", 0.1016, 0.2607, 0.8862], ["O", 0.5781, 0.867, 0.1018], ["O", 0.8989, 0.9712, 0.4943], ["O", 0.8338, 0.6155, 0.3836], ["O", 0.2813, 0.4265, 0.1991], ["Zr", 0.1338, 0.3124, 0.0388], ["O", 0.827, 0.8498, 0.8219], ["O", 0.9563, 0.0299, 0.7216], ["O", 0.5566, 0.9254, 0.3434], ["O", 0.2558, 0.2186, 0.1369], ["O", 0.3531, 0.0654, 0.5586], ["O", 0.0207, 0.1676, 0.5522], ["O", 0.4493, 0.8401, 0.5025], ["O", 0.7407, 0.7582, 0.2333], ["O", 0.8204, 0.1604, 0.2486], ["O", 0.1296, 0.977, 0.5832], ["O", 0.7593, 0.796, 0.0107], ["O", 0.6135, 0.5883, 0.3034], ["O", 0.31, 0.2778, 0.7922], ["O", 0.3701, 0.5151, 0.382], ["O", 0.7067, 0.3571, 0.326], ["Si", 0.5872, 0.863, 0.4666], ["Si", 0.6688, 0.7654, 0.1134], ["O", 0.8574, 0.5839, 0.987], ["O", 0.1808, 0.605, 0.2745], ["O", 0.1843, 0.2131, 0.3853], ["O", 0.336, 0.0664, 0.3126], ["Si", 0.4697, 0.8001, 0.8307], ["O", 0.0668, 0.6984, 0.4464], ["Si", 0.7111, 0.6768, 0.3457], ["Si", 0.7452, 0.3651, 0.6608], ["Zr", 0.9353, 0.7364, 0.9505], ["Si", 0.8968, 0.1371, 0.1353], ["O", 0.1641, 0.1263, 0.7314], ["O", 0.6904, 0.4726, 0.7183], ["O", 0.1449, 0.9726, 0.1622], ["O", 0.5844, 0.1796, 0.1552], ["Si", 0.0195, 0.9118, 0.1524], ["O", 0.7377, 0.0556, 0.7152], ["O", 0.8431, 0.1807, 0.0139], ["Zr", 0.3793, 0.9068, 0.3263], ["Zr", 0.1046, 0.3173, 0.4953], ["O", 0.023, 0.4332, 0.0494]]}, "run_times": ["r²SCAN and HSE06 on the channel's crystal in our DFT code (8 atoms): 64 s on 16 vCPUs (AMD EPYC).", "melt, quench and vibrations of the glass with PET-MAD, 6 runs (108 atoms): 3,154 to 3,234 s each on 4 vCPUs (AMD EPYC).", "r²SCAN relaxation of the glass in our DFT code, 6 runs (108 atoms): 109 to 678 s each on 16 vCPUs (AMD EPYC, Intel Xeon).", "levels of the glass in our DFT code, once with HSE06 and twice with dielectric-dependent PBE0, 6 runs (108 atoms): 219 to 726 s each on 16 vCPUs (AMD EPYC, Intel Xeon).", "melt and quench of the insulator on the channel with PET-MAD, 10 runs (262 atoms): 1,162 to 1,742 s each on 16 vCPUs (AMD EPYC).", "r²SCAN relaxation of the stack in our DFT code, 10 runs (262 atoms): 346 to 1,189 s each on 16 vCPUs (AMD EPYC, Intel Xeon)."]}